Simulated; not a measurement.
{"formula": "Ba2CrTaS6", "space_group": "R-3m", "property": "relaxed structure and formation energy", "method": {"name": "r²SCAN", "program": "dft", "known_error": "On compounds other than oxides and halides in our tests, it missed measured formation enthalpies by 0.06 eV per atom and volumes by 1.6% on average. Its competing phases and elements may have used any of our builds. Put on one zero, their energies agreed within 0.13 meV per atom in nine of ten, but about one magnetic run in fifty ended in another state."}, "notes": ["The values with spin–orbit coupling rest on a further run, with no atom moved and the spins started along c. All the others leave it out.", "The hull is built from a list of measured and predicted phases of these elements, in the same method. Most of those were relaxed by a learned potential and then loosely by DFT, which in a few left the potential's cell as it was.", "In our tests the cohesive energies of 22 transition metals missed by 0.4 eV per atom on average, and a compound carries its elements' errors in proportion.", "A label such as Ba1 counts that element's sites, in the structure's order.", "Our list of phases has no other structure of this formula, so none was compared.", "Its gap is called direct or indirect in the zone of the magnetic cell, which is twice as large as the crystal's primitive cell and folds its bands.", "r²SCAN can choose the wrong magnetic order, or give one to a crystal that really has none."], "caution": "Some of these results are doubtful; see the notes after them.", "structure": {"cell": {"a": 6.83, "c": 34.289}, "sites": [["Ba", "6c", 0, 0, 0.1204], ["Ba", "6c", 0, 0, 0.2938], ["Cr", "6c", 0, 0, 0.4146], ["Ta", "3a", 0, 0, 0], ["Ta", "3b", 0, 0, 0.5], ["S", "18h", 0.1628, 0.8372, 0.4564], ["S", "18h", 0.1666, 0.8334, 0.6256]], "relaxed_in": "r²SCAN", "before_relaxation": {"source": "a calculated one from the Alexandria database", "space_group": "R-3m", "cell": {"a": 6.851, "c": 34.396}, "sites": [["Ba", "6c", 0, 0, 0.1195], ["Ba", "6c", 0, 0, 0.2943], ["Cr", "6c", 0, 0, 0.4149], ["Ta", "3a", 0, 0, 0], ["Ta", "3b", 0, 0, 0.5], ["S", "18h", 0.1627, 0.8373, 0.4561], ["S", "18h", 0.166, 0.834, 0.6256]]}}, "values": {"formation_energy_eV_per_atom": -1.669, "energy_above_hull_meV_per_atom": 29, "cohesive_energy_eV_per_atom": 4.99, "band_gap_eV": 0.86, "gap_is_direct": true, "least_direct_gap_eV": 0.86, "density_g_per_cm3": 5.03, "volume_Å3_per_atom": 23.09, "magnetic_order": "antiferromagnetic", "kind_of_order_is_decided_in_this_method": true, "net_moment_μB_per_formula_unit": 0.0, "formation_energy_with_spin_orbit_eV_per_atom": -1.668, "band_gap_with_spin_orbit_eV": 0.83, "dimensions_of_bonding": 3, "is_polar": false, "nearest_neighbours_Å": {"Cr–S": 2.4, "Ta–S": 2.42, "Ba–S": 3.36}, "neighbours": {"Ba1": "12 S (3 at 3.36, 6 at 3.42 and 3 at 3.68 Å) [BaS₁₂ anticuboctahedron]", "Ba2": "12 S (3 at 3.39, 6 at 3.42 and 3 at 3.50 Å) [BaS₁₂ cuboctahedron]", "Cr": "6 S (3 at 2.40 and 3 at 2.41 Å) and 1 Ta at 2.93 Å [CrS₆ octahedron]", "Ta1": "6 S at 2.42 Å [TaS₆ octahedron]", "Ta2": "6 S at 2.44 Å and 2 Cr at 2.93 Å [TaS₆ octahedron, angles 86 to 94°]", "S1 and S2": "1 Cr at 2.40 to 2.41 Å, 1 Ta at 2.42 to 2.44 Å (Cr–S–Ta 74 to 180°) and 4 Ba at 3.36 to 3.68 Å"}, "lowest_mixture_of_other_formulas": [{"formula": "Ba3Ta2S8", "space_group": "P2/m", "share_of_atoms": 0.65, "formation_energy_eV_per_atom": -1.817, "structure_is_from": "the Materials Project"}, {"formula": "BaCr2S4", "space_group": "Pmmn", "share_of_atoms": 0.35, "formation_energy_eV_per_atom": -1.477, "structure_is_by_analogy": true}], "energy_above_that_mixture_meV_per_atom": 29}, "notes_on_the_results": {"notes": ["A learned potential took the relaxation's first steps, and DFT finished it. Its relaxation looked for no distortion of lower symmetry, except any that an order of spins or orbitals brings. A separate calculation of its harmonic phonons, in the same method, gave an imaginary mode. That may mean that the crystal would distort at 0 K, but in a metal or a magnet it can also be only an error of that calculation. These values are for the structure as given.", "Through its 12 S, Ba1 shares faces with 7 Ba, 3 Cr and 4 Ta, and corners with 9 Ba and 3 Cr. Through its 12 S, Ba2 shares faces with 7 Ba, 4 Cr and 3 Ta, and corners with 9 Ba and 3 Ta. Through its 6 S, Cr shares faces with 7 Ba and 1 Ta, and corners with 3 Ba and 3 Ta. Through its 6 S, Ta1 shares faces with 8 Ba, and corners with 6 Cr. Through its 6 S, Ta2 shares faces with 6 Ba and 2 Cr, and corners with 6 Ba.", "The formation energy is relative to bcc Ba, antiferromagnetic bcc Cr, bcc Ta and orthorhombic S₈.", "Without a U, the gap in r²SCAN of a compound with moments on an open d shell can be several times too narrow."]}, "run_times": {"relaxation_and_ground_state": ["The learned potential PET-OMat, first guess at the structure, which DFT may not use (20 atoms): 12 s on 4 vCPUs (AMD EPYC).", "r²SCAN single point, 5 runs (20 atoms): from 12 s (49 k-points, light settings) to 29 s (49 k-points, spin-polarised, light settings) on 4 vCPUs (AMD EPYC), summing to 97 s.", "r²SCAN single point, 11 runs (spin-polarised): from 8 s (20 atoms, 64 k-points, light settings) to 50 s (40 atoms, 48 k-points) on 16 vCPUs, summing to 4.6 min.", "r²SCAN relaxation (20 atoms, 108 k-points, spin-polarised, 5 steps): 19 s on 16 vCPUs (AMD EPYC).", "r²SCAN single point with band energies, 3 runs (40 atoms, spin-polarised): from 30 s (15 k-points, bands at 9 k-points) to 80 s (48 k-points, bands at 42 k-points) on 16 vCPUs (AMD EPYC), summing to 2.7 min.", "r²SCAN+SOC single point with band energies (40 atoms, 15 k-points, bands at 9 k-points): 9.2 min on 16 vCPUs (AMD EPYC).", "Together these used 4.6 vCPU-hours."]}}